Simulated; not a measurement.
{"formula": "MnUI6", "space_group": "P-31m", "property": "orbital make-up of the electronic states", "method": {"name": "r²SCAN+U+rVV10 (U = 1.7 eV on Mn), with Löwdin's projections of the states", "program": "our DFT code", "known_error": "In our tests on eleven compounds of Cr to Ni, VASP's U, which acts on other orbitals than our DFT code's, gave the d states 1 to 9 points more of the valence edge, in one made the lowest empty state another band's, and moved the d states' centre up by up to 0.4 eV and the anion's p down by up to 0.6 in the five where those were compared, while another choice of orbitals often changes a share by 10 to 60% of itself."}, "notes": ["Our DFT code projects the states on free atoms' orbitals, made orthogonal by Löwdin's method, and our own script averages over energy, so counts and shares are approximate.", "A shell's centre is the mean energy of the middle 80% of its filled states, over all its element's atoms, and its marks are the means around their 10% and 90% points. Its count includes its share of the bonds, so a formally empty shell has one too.", "Energies are from the valence-band top, and states are counted down to −12 eV, or −17 for U 6d and I 5p. A shell may have gaps between its marks, so its centre is a mean and needn't be a level. Weight in a distant band can pull a mark far out, and the centre too.", "The U lowers the filled states of the shell that it acts on and raises the empty ones, so these figures depend on its size.", "In reality the 5f states of U are much changed by spin–orbit coupling and by correlation, which are left out, so their figures are only a rough guide.", "The shares of the highest filled and the lowest empty state are means over any states that are degenerate with them. Those within 0.3 eV can differ, since a flatter band nearby can outweigh that state.", "The rest of the states lies in shells that aren't named, such as most elements' outer s, or in no orbital, as between the atoms. Most metals' empty p shells aren't projected on, so their neighbours' counts and shares take in part of that weight.", "The d shell of U is wide enough to take in part of the neighbours' states, so its weight in the filled states can be too high.", "These states are calculated without spin–orbit coupling, which would split I 5p.", "The remaining notes are on the crystal's structure and ground state.", "A partly filled 5f shell has several states in r²SCAN, and a calculation can end in one that is up to 0.1 eV per atom above the lowest, with another gap and another ranking of the magnetic orders. An order of the 5f electrons can distort a crystal far more here than it really does: in our tests it strained a cubic one by 3.5%.", "The ground state's moments on uranium are the spins alone, without the orbital moments that spin–orbit coupling brings. The real moments on uranium, and their order, may be quite different, or they may vanish.", "r²SCAN puts the filled 5f levels of uranium too high and the empty ones too low, so the real gap may be much wider than r²SCAN's, as it was by 1.5 to 2 eV in our tests of three dioxides.", "With spin–orbit coupling a gap in r²SCAN+U+rVV10 is usually too narrow, so it needn't be nearer the real one than the gap without.", "r²SCAN+U+rVV10 can choose the wrong magnetic order, or give one to a crystal that really has none."], "caution": "The crystal's structure or ground state is in some doubt; see the notes after the results.", "structure": {"cell": {"a": 7.269, "c": 7.154}, "sites": [["Mn", "1a", 0, 0, 0], ["U", "1b", 0, 0, 0.5], ["I", "6k", 0.3254, 0, 0.24]], "relaxed_in": "r²SCAN+U+rVV10 (U = 1.7 eV on Mn)", "starting_structure": "a calculated one from the Alexandria database"}, "values": {"filled_shells": {"Mn 3d": {"electrons_per_atom": 5.2, "centre_eV": -4.26, "lower_mark_eV": -4.6, "upper_mark_eV": -2.1}, "U 6d": {"electrons_per_atom": 2.4, "centre_eV": null, "lower_mark_eV": null, "upper_mark_eV": -1.7}, "U 5f": {"electrons_per_atom": 2.9, "centre_eV": -0.72, "lower_mark_eV": -1.9, "upper_mark_eV": -0.1}, "I 5p": {"electrons_per_atom": 5.2, "centre_eV": -2.06, "lower_mark_eV": -3.5, "upper_mark_eV": -0.9}}, "shares_within_0.3_eV_of_the_valence_band_top_percent": {"U 5f": 76, "I 5p": 23, "the rest": 1}, "shares_within_0.3_eV_of_the_conduction_band_bottom_percent": {"U 5f": 80, "I 5p": 18, "the rest": 1}, "shares_of_the_highest_filled_state_percent": {"U 5f": 67, "I 5p": 33}, "shares_of_the_lowest_empty_state_percent": {"U 5f": 86, "I 5p": 12, "the rest": 1}}, "ground_state": {"method": "r²SCAN+U+rVV10", "program": "our DFT code", "energy_above_hull_meV_per_atom": 3, "magnetic_order": "antiferromagnetic", "kind_of_order_is_decided_in_this_method": false}, "notes_on_the_results": {"notes": ["Part of U 6d lies far down, among the s bands, which pull its lower mark down to −12.3 eV, and can pull its centre too, which comes out at −3.89 eV, so neither is given as a value.", "The remaining notes are on the crystal's structure and ground state.", "The crystal's relaxation began in space group C2/m with 8 atoms in the primitive cell, and ended within 0.03 Å of the higher symmetry of space group P-31m.", "The magnetic order is undecided, since the lowest states are too close to rank with confidence.", "The gap depends on the order: in r²SCAN+U+rVV10 and on the same k-points, another state, with a net moment of 3.0 μB per formula unit, has a gap that is 0.06 eV narrower.", "The ground state's band edges weren't searched for again with spin–orbit coupling, so its gap with that may be too wide."]}, "run_times": {"this_property": ["Our DFT code, r²SCAN+U+rVV10 single point with density of states (16 atoms, 48 k-points, 320-point k-mesh for the density of states, spin-polarised): 12 min on 16 vCPUs (Intel Xeon)."]}}